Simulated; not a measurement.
{"formula": "Hf2RhPt", "space_group": "Pmc2_1", "property": "relaxed structure and formation energy", "method": {"name": "r²SCAN", "program": "dft", "known_error": "On alloys and other crystals with few anions or none in our tests, it missed measured formation enthalpies by 0.05 eV per atom and volumes by 1.5% on average. Its competing phases and elements may have used any of our builds. Put on one zero, their energies agreed within 0.13 meV per atom in nine of ten, but about one magnetic run in fifty ended in another state."}, "notes": ["A learned potential took the relaxation's first steps, and DFT finished it. No distortion of lower symmetry was looked for, except any that an order of spins or orbitals brings, so the crystal may be unstable against one.", "The values with spin–orbit coupling rest on a further run, with no atom moved. All the others leave it out.", "The hull is built from a list of measured and predicted phases of these elements, in the same method. Most of those were relaxed by a learned potential and then loosely by DFT, which in a few left the potential's cell as it was.", "In our tests the cohesive energies of 22 transition metals missed by 0.4 eV per atom on average, and a compound carries its elements' errors in proportion.", "The states at the Fermi level are averaged over about 0.1 eV.", "A label such as Hf1 counts that element's sites, in the structure's order.", "The formation energy is relative to hcp Hf, fcc Rh and fcc Pt.", "Our list of phases has no other structure of this formula, so none was compared."], "structure": {"cell": {"a": 4.389, "b": 5.358, "c": 6.187}, "sites": [["Hf", "2a", 0, 0.1109, 0], ["Hf", "2b", 0.5, 0.3935, 0.3504], ["Rh", "2a", 0, 0.4245, 0.6286], ["Pt", "2b", 0.5, 0.0931, 0.7183]], "relaxed_in": "r²SCAN", "before_relaxation": {"source": "a guess, made by putting other elements into another crystal's structure, and relaxing or resizing it with learned potentials", "space_group": "Pmc2_1", "cell": {"a": 4.394, "b": 5.358, "c": 6.159}, "sites": [["Hf", "2a", 0, 0.1141, 0], ["Hf", "2b", 0.5, 0.3961, 0.3521], ["Rh", "2a", 0, 0.4233, 0.63], ["Pt", "2b", 0.5, 0.0915, 0.7177]]}}, "values": {"formation_energy_eV_per_atom": -1.054, "energy_above_hull_meV_per_atom": 30, "cohesive_energy_eV_per_atom": 7.02, "band_gap_eV": 0.0, "states_at_fermi_level_per_eV_per_atom": 0.75, "unenhanced_sommerfeld_coefficient_mJ_per_K2_per_mol_of_atoms": 1.77, "density_g_per_cm3": 14.95, "volume_Å3_per_atom": 18.19, "magnetic_order": "none", "formation_energy_with_spin_orbit_eV_per_atom": -1.055, "band_gap_with_spin_orbit_eV": 0.0, "states_at_fermi_level_with_spin_orbit_per_eV_per_atom": 0.75, "dimensions_of_bonding": 3, "is_polar": true, "nearest_neighbours_Å": {"Hf–Rh": 2.61, "Hf–Pt": 2.73}, "neighbours": {"Hf1": "3 Rh (1 at 2.61, 1 at 2.85 and 1 at 2.98 Å), 4 Pt at 2.80 Å and 8 Hf at 3.31 to 3.60 Å", "Hf2": "3 Pt (1 at 2.73, 1 at 2.79 and 1 at 2.87 Å), 4 Rh (2 at 2.77 and 2 at 2.79 Å) and 8 Hf at 3.30 to 3.60 Å", "Rh": "7 Hf at 2.61 to 2.98 Å, 2 Pt at 2.88 Å and 2 Rh at 3.20 Å", "Pt": "7 Hf at 2.73 to 2.87 Å, 2 Rh at 2.88 Å and 2 Pt at 3.25 Å"}, "lowest_mixture_of_other_formulas": [{"formula": "HfPt", "space_group": "Cmcm", "share_of_atoms": 0.5, "formation_energy_eV_per_atom": -1.221, "structure_is_from": "the Materials Project"}, {"formula": "HfRh", "space_group": "Cmcm", "share_of_atoms": 0.5, "formation_energy_eV_per_atom": -0.946, "structure_is_by_analogy": true}], "energy_above_that_mixture_meV_per_atom": 30}, "notes_on_the_results": {"notes": ["The relaxed crystal is itself among the listed phases, one built by analogy with a form of RhPtSn₂.", "No lower state came from starting with parallel or opposed spins."]}, "run_times": {"relaxation_and_ground_state": ["The learned potential PET-MAD, first guess at the structure, which DFT may not use (8 atoms): 10 s on 4 vCPUs (AMD EPYC).", "r²SCAN single point, 10 runs (8 atoms): from 16 s (240 k-points, light settings) to 42 s (240 k-points, spin-polarised, light settings) on 4 vCPUs (AMD EPYC), summing to 5.0 min.", "r²SCAN single point, 2 runs (16 atoms, 120 k-points, spin-polarised, light settings): 16 to 21 s each on 16 vCPUs (AMD EPYC).", "r²SCAN relaxation (8 atoms, 240 k-points, 5 steps): 16 s on 16 vCPUs (AMD EPYC).", "r²SCAN single point with band energies (8 atoms, 336 k-points, bands at 270 k-points): 18 s on 16 vCPUs (AMD EPYC).", "r²SCAN single point with density of states (8 atoms, 180 k-points, 1,440-point k-mesh for the density of states): 19 s on 16 vCPUs (AMD EPYC).", "r²SCAN+SOC single point with density of states (8 atoms, 180 k-points, 1,440-point k-mesh for the density of states): 52 s on 16 vCPUs (AMD EPYC).", "Together these used 59 vCPU-minutes."]}}